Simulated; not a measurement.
{"property": "migration barrier of a dopant or an impurity", "host": "SiC", "host_structure": "3C", "guest": "Br", "defect": "interstitial Br", "charge": 1, "unpaired_electrons": 0, "choice_of_charge": "A rough first look in r²SCAN tried the charges +1 and −1. This one was taken as the lowest of those over part of the gap. It needn't be the stable one at a given Fermi level.", "definition": "The highest point of the lowest path that was found on which the guest can travel without end in at least one direction, counted from the defect's lowest form (a form is a relaxed local minimum), at a fixed charge and spin. As for diffusion in equilibrium, the path needn't pass through that form, though a guest that starts there has to get out of it first. The guest may take a host atom's site while that atom stays beside it (within 3.3 Å for the lowest form, unless the path has a lower one, and about 4.7 Å on the way, or 0.3 Å more in the larger cell). It leaves out the energy to form the defect, and any trapping at others.", "method": "Plane-wave PAW DFT in our DFT code, on the host's r²SCAN lattice, with the supercell fixed and all atoms free. Forms were relaxed from many starts and joined by climbing-image elastic bands, in r²SCAN at 420 eV, in 128 sites with one mean-value k-point. The search then went on from its low forms and hops in 250 sites with one mean-value k-point. In all it took 122 relaxations and 124 bands in r²SCAN. r²SCAN's barrier is from single points on the deciding structures, at 520 eV with 2×2×2 k-points. HSE06's adds to each of those the change from r²SCAN to HSE06 in the 128-site cell, where both relaxed the forms and the bands. HSE06 had no search of its own. The barrier has no spin polarisation. Single points at 420 eV, with the searches' k-points, then tested the lowest form and the highest saddle against r²SCAN's triplet and, if that lay under 2.5 eV above, against a start with opposite spins. Warnings about magnetism can come from those. A charged cell has a uniform background, and no correction, which would nearly cancel in a barrier. There is no zero-point, thermal, spin–orbit or added dispersion term.", "known_errors": "Against measured barriers of interstitials, r²SCAN missed 13 in covalent semiconductors, mostly silicon, by 0.11 eV on average (at worst 0.75 too low); 5 of H, Li and He in TiO₂, SnO₂ and In₂O₃ by 0.42 eV on average (at worst 1.15 too low); and 10 loosely measured ones, most in nitrides, by 0.43 eV on average (at worst 1.15 too low). HSE06 did about as well. None was of a halogen or in HfO₂, ZrO₂ or Al₂O₃, and a measured barrier can include trapping or be along a harder direction. The search can miss a lower form or path. A second one, with other random starts and twice the effort, moved 3 of 97 barriers by over 0.1 eV. VASP, on the same structures, came within 0.02 eV of 18 r²SCAN barriers of closed-shell defects in hosts with a gap, on average, and 0.11 at worst.", "doubts": ["Some of these results are doubtful; see the notes after them."], "migration_barrier_eV": {"r2SCAN": 1.43, "HSE06": 1.48}, "r2SCAN_barrier_is_for_travel": "in all three dimensions", "directions": {"about": "These are r²SCAN's as relaxed, and those by extent count from form A. Directions and planes are in the conventional cell, and stand for their equivalents, which together may span more dimensions than one path does. All but the lowest had a lighter search, and so are upper bounds.", "r2SCAN_barriers_by_extent_of_travel_eV": {"in all three dimensions": 1.52}}, "path": {"about": "Structures and energies here are r²SCAN's as relaxed, before the final single points, and energies count from form A. A letter stands for all of a form's copies by symmetry, and a hop may be taken either way. Up to five of the lowest forms are listed, with those on the path. Other atoms than those named may lie well off their sites. A hop's end can differ from its form's energy, since with few k-points the copies do, and since nearly alike structures count as one form.", "forms": {"A": {"r2SCAN_energy_eV": 0.0, "is": "Br between the sites. Nearest to the guest are 1 C at 1.80 Å, 1 Si at 2.06 Å and 1 C at 2.24 Å."}, "B": {"r2SCAN_energy_eV": 1.12, "is": "Br on a site of C, with a displaced C atom 2.6 Å from it. Nearest to the guest are 4 Si at 2.27 to 2.49 Å and 1 C at 2.56 Å."}, "C": {"r2SCAN_energy_eV": 1.51, "is": "Br on a site of C, with a displaced C atom 3.0 Å from it. Nearest to the guest are 4 Si at 2.34 to 2.37 Å."}, "D": {"r2SCAN_energy_eV": 1.53, "is": "Br 0.7 Å from a site of C, with a displaced C atom 2.3 Å from it. Nearest to the guest are 1 Si at 2.07 Å, 1 C at 2.31 Å and 3 Si at 2.33 to 2.36 Å."}}, "hops": [{"hop": 1, "between": ["A", "A"], "largest_moves": "C by 1.1 Å and Br by 1.1 Å", "r2SCAN_energies_along_it_eV": [0.14, 1.01, 1.52, 1.27, 0.49, 0.0], "is_the_highest": true}, {"hop": 2, "between": ["A", "A"], "largest_moves": "Si by 1.4 Å and Br by 0.8 Å", "r2SCAN_energies_along_it_eV": [0.04, 0.42, 1.08, 0.53, 0.14]}, {"hop": 3, "between": ["A", "A"], "largest_moves": "Br by 1.1 Å", "r2SCAN_energies_along_it_eV": [0.04, 0.23, 0.51, 0.23, 0.04]}], "a_sequence_of_hops_that_repeats": [1, 2, 3], "at_the_highest_saddle": "Nearest to the guest are 1 C at 1.72 Å."}, "r2SCAN_as_relaxed_by_sites_in_the_supercell_eV": {"128": 1.84, "250": 1.52, "128, for the larger cell's form and saddle": 1.62}, "structures": {"about": "The cells are the host's r²SCAN ones. The atoms are those within 4.5 Å of the guest, in Å from it, as r²SCAN relaxed them. The saddle needn't lie beside the lowest form.", "space_group": "F-43m (216)", "conventional_cell_ang": [[4.356, 0.0, 0.0], [0.0, 4.356, 0.0], [0.0, 0.0, 4.356]], "supercell_ang": [[0.0, 10.891, 10.891], [10.891, 0.0, 10.891], [10.891, 10.891, 0.0]], "lowest_form": ["Br 0.00 0.00 0.00", "C 0.37 -1.25 -1.25", "Si -1.75 0.77 0.77", "C -0.05 1.59 1.59", "Si 1.26 0.23 -2.09", "Si 1.26 -2.09 0.23", "C 2.21 1.36 -0.82", "C 2.21 -0.83 1.36", "Si 1.10 2.51 0.31", "Si 1.10 0.31 2.51", "C -2.34 1.51 -0.79", "C -2.34 -0.79 1.51", "Si -1.09 -2.01 -2.01", "C 0.01 1.34 -2.96", "C 0.01 -2.96 1.34", "Si -1.09 2.46 -1.87", "Si -1.09 -1.87 2.46", "Si 3.30 0.27 0.28", "C -0.01 3.55 -0.79", "C -0.01 -0.79 3.55", "C -2.17 -0.80 -2.96", "C -2.17 -2.96 -0.80", "Si -3.29 0.29 -1.88", "Si -3.29 -1.88 0.29", "Si -1.14 2.60 2.61", "C 2.31 -0.86 -3.10", "C 2.31 -3.10 -0.86", "Si -1.08 0.27 -4.07", "Si -1.08 -4.07 0.28", "Si -3.39 2.60 0.30", "Si -3.39 0.30 2.60", "Si 3.34 -1.93 -1.93", "C 0.04 -3.06 -3.06", "C 2.19 3.56 1.39", "C 2.19 1.39 3.56", "C -2.22 3.60 1.41", "C -2.22 1.40 3.60"], "highest_saddle": ["Br 0.00 0.00 0.00", "C -0.19 -1.71 -0.09", "Si 1.28 0.75 -1.56", "Si -1.58 0.74 1.30", "Si 1.04 -2.14 1.08", "C 2.14 1.59 -0.14", "C -0.17 1.59 2.17", "Si -1.35 -2.10 -1.31", "C -0.13 1.57 -2.40", "C -2.42 1.57 -0.10", "C 1.99 -0.76 2.03", "Si 0.96 2.62 0.99", "Si -1.24 2.60 -1.21", "C 2.05 -0.73 -2.31", "C -2.34 -0.73 2.08", "Si 3.12 0.36 0.96", "C -2.28 -0.74 -2.25", "Si 0.93 0.36 3.16", "Si -1.22 0.36 -3.38", "Si -3.41 0.36 -1.19", "C -0.15 3.66 -0.12", "C 2.14 -3.03 -0.11", "C -0.15 -3.05 2.19", "Si 3.13 -1.84 -1.18", "Si -1.21 -1.84 3.16", "C -0.15 -3.02 -2.40", "C -2.44 -3.04 -0.12", "Si 0.92 -1.84 -3.39", "Si -3.42 -1.84 0.95", "C 4.21 -0.73 -0.12", "C -0.15 -0.73 4.24", "Si 0.96 -4.03 -1.22", "Si 3.21 2.64 -1.22", "Si -1.26 -4.04 0.99", "Si -1.25 2.64 3.24", "Si 0.95 2.63 -3.46", "Si -3.49 2.63 0.99"]}, "notes_on_the_results": {"doubts": ["r²SCAN's barrier changed by -0.31 eV from the smaller supercell to the larger, so it may not be converged in the cell's size.", "In r²SCAN a form with the displaced host atom further from the guest, or the host further rearranged, lies up to 0.4 eV below the lowest compact form. It isn't the zero here, so the barrier may be too low by that much, or the defect may break up before it travels."]}, "warnings_in_any_run_including_those_set_aside": {"cutoff_below_recommended": "The cutoff of 420 eV is below the recommended 500 eV.", "neb_end_point": "The last end point has a residual force of 0.101 eV/Å, so the barrier from this end point is underestimated.", "barrier_in_doubt": "The path is highest at an end point, so it has no barrier, to the accuracy of force_tolerance.", "lost_moment": "An atom or the cell lost its initial magnetic moment.", "gap_may_close": "At image 3: The band gap may be spurious or overestimated because this calculation uses exact exchange with too few k-points."}, "run_times": ["a first look at one charge, with several r²SCAN relaxations side by side, in our DFT code (129 atoms): 122 s on 16 vCPUs (AMD EPYC).", "a stretch of the search, which is many r²SCAN relaxations and elastic bands, in our DFT code, 4 runs (129 to 251 atoms): 2,255 to 6,443 s each on 16 vCPUs (AMD EPYC).", "r²SCAN single point, in our DFT code, 2 runs (129 atoms): 18 s each on 16 vCPUs (AMD EPYC).", "r²SCAN single point, at the higher cutoff and on the finer mesh, in our DFT code, 4 runs (251 atoms): 103 to 128 s each on 16 vCPUs (AMD EPYC).", "relaxations in r²SCAN and then in HSE06, in our DFT code (129 atoms): 74 s on 16 vCPUs (AMD EPYC).", "elastic bands in r²SCAN and then in HSE06, with their ends' relaxations, in our DFT code, 3 runs (129 atoms): 473 to 906 s each on 16 vCPUs (AMD EPYC).", "HSE06 single point, in our DFT code (129 atoms): 58 s on 16 vCPUs (AMD EPYC).", "r²SCAN single points that test a closed shell against spin-polarised states, in our DFT code (251 atoms): 320 s on 16 vCPUs (AMD EPYC).", "r²SCAN and HSE06 single points that test a closed shell against spin-polarised states, in our DFT code, 2 runs (129 atoms): 314 to 346 s each on 16 vCPUs (AMD EPYC)."]}